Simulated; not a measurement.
{"material": "amorphous SiO₂/largely crystalline HfO₂ with an oxide layer of 75% Sn and 25% Ce", "family": "dipole layers between amorphous silica and largely crystalline hafnia", "design": {"dopant": "Sn", "codopant": "Ce", "share": 25}, "added_cations_1e14_per_cm2": {"Ce": 1.81, "Sn": 5.44}, "method": "Learned potentials made this structure. NEP89 quenched the two films, and PET-MAD relaxed them, and then, with every mass set to 25 u, melted the middle of the stack at 5000 K, held it at 3200 K for 4.5 ps, cooled it to 1400 K in 9 ps and then to 100 K, and relaxed it. r²SCAN at 500 eV (PAW, Γ point, dipole correction) then relaxed it for up to 12 steps, towards 0.12 eV/Å. Atoms tagged 0 stayed where the potentials put them, and those tagged 2 moved as one body. The undoped stacks' and crystalline oxides' values were calculated beforehand in the DFT code, with the same PAW files. A threshold shift is the vacuum step of a blank, which is the same stack with a layer of HfO₂, less this stack's.", "check_against_measurements": "This method missed its check: for six elements, differences between mean shifts were 0.32 V off, where 0.25 was allowed and predicting no change gives 0.44. That supports a large change's direction, and not its size. The other quantities are unchecked. No measured shift was compared for Ce. No measured shift was compared for Sn.", "limits": "There is no silicon channel, gate metal or fixed charge, and the layer was put at the interface by hand. The potentials have no explicit long-range electrostatics. PET-MAD's energies favour large dipoles more than r²SCAN's do, so it probably exaggerates differences between layers. The slab's free faces can set its gap. The melt's height is fixed by an assumed volume for each oxide, which the added thickness mostly repeats.", "note": "This is one small glass. Its step scatters from glass to glass by 0.6 to 1.2 V, depending on the layer, so only the mean of many is a prediction. A state's shares are as the DFT code divides it among the atoms, and another division would give other shares.", "zero_of_the_shifts": "The blank only adds HfO₂ to HfO₂, which should shift nothing, yet its vacuum step lies 0.26 ± 0.05 V from that of the stack with no layer, for an unknown cause. So the zero of these shifts is unsure by about that much, and those from the blank were mostly more negative than the measured ones. This layer's mean shift is negative from the blank and positive from the stack with no layer, so the calculation doesn't show which way it moves a threshold.", "threshold_shift_of_all_cells_V": {"mean": -0.17, "standard_error": 0.061, "cells": 120, "mean_from_the_stack_with_no_layer": 0.108}, "r2SCAN": {"vacuum_step_hafnia_less_silica_eV": -1.87, "slab_gap_eV": 1.671, "highest_filled_state_shares": {"O": 0.95, "Si": 0.0, "Hf": 0.05, "Sn": 0.0, "Ce": 0.0}, "lowest_empty_state_shares": {"O": 0.04, "Si": 0.0, "Hf": 0.0, "Sn": 0.0, "Ce": 0.96}, "threshold_shift_V": 0.37, "largest_force_left_eV_per_angstrom": 0.231, "dopants": {"Ce": {"effective_coordination_number": 5.47, "oxygen_bond_angstrom": 2.258, "share_of_its_oxygens_on_Si": 0.23, "share_of_its_oxygens_on_Hf": 0.62}, "Sn": {"effective_coordination_number": 5.26, "oxygen_bond_angstrom": 2.045, "share_of_its_oxygens_on_Si": 0.39, "share_of_its_oxygens_on_Hf": 0.57}}, "Si_O_Si_bridges": 39, "oxygens_on_one_Si": 18, "O_O_bonds": 0}, "structure_from_the_learned_potentials": {"cell_angstrom": [10.5, 10.5, 29.0], "elements": "O Si O O O O Si O O O Si O O O Si O O Si O Si O Si O O O Si O Si Si O Si Si O O O O Si O O O O O Si O O O O O Si Si Si Si O O O O O O O O Si O O Si Si Si O O Si O Si O O Hf O Hf Hf Hf Hf O Hf O Hf Hf O O Hf O Hf O Hf O Hf O O Hf O O O Hf O Hf O O O O O O O O O O Hf O O O O O O O O O O O Hf Hf Hf O Hf O O Hf O O O O Hf O Hf O Hf O O O O Sn Sn Sn O O Ce O Ce Sn O O Sn O O O O O O Sn O O O O", "tags": "010100001001101001000101011101000010001111011110110101011011111010010011112211221221121212112222111112212221122121222111122212211112121112222121111111111111111111111111", "positions_angstrom": [[2.121, 7.28, 5.102], [6.329, 8.553, 9.822], [10.264, 1.556, 7.837], [8.876, 2.203, 14.73], [2.691, 8.242, 7.592], [8.355, 8.876, 6.657], [4.831, 10.38, 5.986], [0.05, 10.174, 5.876], [6.71, 8.377, 14.807], [6.27, 8.581, 8.225], [0.687, 0.964, 6.613], [2.74, 9.343, 11.853], [1.4, 2.361, 9.799], [10.127, 7.461, 5.473], [0.353, 7.329, 10.993], [0.096, 8.623, 7.889], [5.405, 4.219, 6.252], [5.753, 5.643, 10.006], [1.073, 3.748, 7.442], [0.381, 2.865, 8.596], [3.674, 9.359, 5.407], [9.911, 4.464, 10.895], [3.021, 3.514, 5.579], [7.54, 9.502, 10.335], [0.8, 4.905, 5.118], [7.096, 4.068, 11.883], [0.888, 4.261, 15.452], [7.268, 2.154, 15.149], [0.868, 6.426, 5.686], [6.703, 4.383, 10.329], [1.425, 3.586, 5.867], [3.498, 0.993, 8.208], [4.831, 1.484, 5.512], [4.603, 10.494, 7.578], [9.08, 0.26, 12.229], [6.742, 6.724, 6.495], [9.913, 8.779, 6.427], [4.023, 2.496, 7.81], [3.419, 0.544, 9.777], [3.197, 2.672, 11.806], [0.832, 4.082, 11.601], [9.851, 6.073, 10.761], [6.857, 8.356, 6.739], [4.5, 5.605, 11.083], [1.026, 7.147, 12.464], [9.801, 3.775, 9.413], [6.588, 7.011, 10.243], [1.055, 6.288, 7.305], [4.844, 5.552, 12.681], [7.705, 4.927, 15.698], [1.317, 7.613, 8.195], [8.666, 9.401, 11.481], [0.813, 2.128, 5.464], [9.995, 8.693, 10.895], [2.126, 0.716, 7.356], [8.049, 8.474, 12.668], [6.472, 5.36, 12.747], [6.137, 9.443, 5.743], [8.714, 3.976, 11.879], [1.435, 7.34, 9.772], [3.945, 10.119, 11.048], [4.257, 4.256, 13.566], [4.162, 6.791, 13.494], [5.452, 5.758, 6.865], [8.166, 8.641, 14.25], [3.242, 7.932, 6.074], [4.287, 6.706, 6.258], [4.904, 8.979, 10.405], [4.372, 2.923, 6.267], [5.309, 5.519, 8.472], [1.652, 2.653, 11.425], [8.897, 9.958, 14.952], [4.227, 10.016, 20.211], [10.134, 2.907, 16.446], [2.595, 3.509, 21.877], [4.345, 4.924, 22.363], [8.026, 0.645, 18.386], [10.325, 8.873, 16.246], [4.345, 10.171, 22.376], [6.099, 6.036, 22.082], [5.766, 8.911, 19.549], [9.594, 3.506, 21.881], [0.845, 4.921, 22.363], [0.708, 5.994, 18.535], [0.101, 4.068, 18.093], [2.595, 0.784, 22.08], [7.719, 5.665, 18.472], [4.344, 8.797, 23.848], [9.798, 8.677, 19.774], [7.841, 3.548, 23.835], [2.507, 9.402, 19.133], [5.967, 9.314, 17.565], [9.596, 2.255, 23.465], [2.594, 8.758, 21.893], [4.342, 3.552, 23.833], [0.846, 10.169, 22.376], [3.675, 9.098, 15.032], [9.291, 6.767, 19.186], [1.079, 9.617, 14.418], [10.203, 0.801, 13.753], [0.666, 1.307, 15.691], [7.847, 4.921, 22.366], [0.845, 6.356, 23.893], [7.822, 9.648, 20.009], [4.346, 1.112, 23.893], [6.092, 3.511, 21.879], [6.093, 8.759, 21.893], [1.221, 2.208, 19.855], [7.909, 4.528, 20.161], [0.846, 1.111, 23.894], [0.848, 3.55, 23.833], [6.06, 4.371, 18.381], [2.595, 7.502, 23.472], [4.223, 2.545, 19.277], [7.851, 6.355, 23.896], [9.595, 0.778, 22.085], [6.097, 0.784, 22.082], [0.837, 4.805, 20.292], [7.326, 1.567, 16.693], [0.06, 6.854, 16.773], [4.242, 4.912, 20.29], [9.596, 6.034, 22.078], [9.593, 8.755, 21.891], [4.345, 6.357, 23.892], [6.251, 3.01, 19.868], [7.844, 10.169, 22.378], [6.096, 2.259, 23.463], [3.462, 1.68, 14.936], [9.962, 3.03, 19.76], [6.119, 1.158, 18.89], [9.698, 1.734, 18.047], [2.596, 2.26, 23.462], [1.867, 6.77, 14.829], [2.594, 6.036, 22.077], [7.13, 6.209, 16.494], [0.786, 10.02, 20.18], [4.53, 5.92, 18.529], [7.846, 1.11, 23.898], [9.597, 7.502, 23.472], [0.845, 8.797, 23.848], [6.097, 7.504, 23.474], [6.304, 6.938, 19.165], [7.84, 8.796, 23.849], [8.793, 5.126, 14.519], [1.54, 9.332, 17.148], [0.022, 6.002, 14.833], [2.63, 3.605, 19.8], [5.243, 8.259, 16.022], [4.419, 6.542, 16.533], [3.938, 7.87, 18.942], [4.876, 1.81, 17.1], [6.718, 3.717, 15.235], [3.18, 4.931, 15.372], [2.407, 0.143, 15.72], [6.406, 2.741, 12.421], [2.581, 5.234, 18.295], [2.54, 8.146, 13.415], [9.414, 7.682, 14.741], [0.904, 1.673, 12.513], [4.804, 0.405, 12.144], [9.286, 9.431, 17.884], [4.041, 3.746, 16.747], [5.984, 1.353, 14.624], [4.63, 2.085, 13.134], [1.175, 7.776, 19.311], [8.12, 2.008, 19.936], [3.365, 0.354, 17.566], [8.517, 4.246, 16.963]]}, "structure_after_r2SCAN": {"cell_angstrom": [10.5, 10.5, 29.0], "elements": "O Si O O O O Si O O O Si O O O Si O O Si O Si O Si O O O Si O Si Si O Si Si O O O O Si O O O O O Si O O O O O Si Si Si Si O O O O O O O O Si O O Si Si Si O O Si O Si O O Hf O Hf Hf Hf Hf O Hf O Hf Hf O O Hf O Hf O Hf O Hf O O Hf O O O Hf O Hf O O O O O O O O O O Hf O O O O O O O O O O O Hf Hf Hf O Hf O O Hf O O O O Hf O Hf O Hf O O O O Sn Sn Sn O O Ce O Ce Sn O O Sn O O O O O O Sn O O O O", "tags": "010100001001101001000101011101000010001111011110110101011011111010010011112211221221121212112222111112212221122121222111122212211112121112222121111111111111111111111111", "positions_angstrom": [[2.121, 7.28, 5.102], [6.466, 8.647, 9.786], [10.264, 1.556, 7.837], [8.872, 2.382, 14.397], [2.691, 8.242, 7.592], [8.355, 8.876, 6.657], [4.831, 10.38, 5.986], [0.05, 10.174, 5.876], [6.738, 8.55, 14.472], [6.27, 8.581, 8.225], [0.687, 0.964, 6.613], [2.793, 9.263, 11.64], [1.455, 2.416, 9.743], [10.127, 7.461, 5.473], [0.37, 7.328, 10.958], [0.096, 8.623, 7.889], [5.405, 4.219, 6.252], [5.842, 5.75, 9.956], [1.073, 3.748, 7.442], [0.381, 2.865, 8.596], [3.674, 9.359, 5.407], [9.925, 4.516, 10.849], [3.021, 3.514, 5.579], [7.755, 9.597, 10.03], [0.8, 4.905, 5.118], [7.166, 4.186, 11.834], [1.214, 4.572, 15.025], [7.314, 2.429, 14.889], [0.868, 6.426, 5.686], [6.806, 4.497, 10.284], [1.425, 3.586, 5.867], [3.498, 0.993, 8.208], [4.831, 1.484, 5.512], [4.603, 10.494, 7.578], [9.22, 0.458, 11.898], [6.742, 6.724, 6.495], [9.913, 8.779, 6.427], [4.023, 2.496, 7.81], [3.434, 0.578, 9.773], [3.303, 2.941, 11.629], [0.883, 4.207, 11.503], [9.806, 6.131, 10.744], [6.857, 8.356, 6.739], [4.601, 5.76, 11.039], [1.018, 7.134, 12.483], [9.791, 3.775, 9.408], [6.698, 7.102, 10.212], [1.055, 6.288, 7.305], [4.969, 5.742, 12.62], [7.88, 5.12, 15.621], [1.317, 7.613, 8.195], [8.819, 9.568, 11.224], [0.813, 2.128, 5.464], [10.16, 8.76, 10.845], [2.126, 0.716, 7.356], [8.06, 8.705, 12.367], [6.596, 5.511, 12.682], [6.137, 9.443, 5.743], [8.778, 4.039, 11.894], [1.463, 7.27, 9.765], [4.004, 10.187, 11.016], [4.349, 4.466, 13.482], [4.325, 7.02, 13.405], [5.452, 5.758, 6.865], [8.206, 8.796, 13.942], [3.242, 7.932, 6.074], [4.287, 6.706, 6.258], [5.142, 9.181, 10.488], [4.372, 2.923, 6.267], [5.309, 5.519, 8.472], [1.751, 2.807, 11.313], [8.926, 10.107, 14.655], [4.283, 10.569, 19.895], [10.248, 3.406, 16.004], [2.681, 3.999, 21.51], [4.432, 5.413, 21.996], [8.287, 1.075, 18.062], [10.354, 9.068, 15.934], [4.431, 10.66, 22.01], [6.186, 6.525, 21.716], [5.884, 9.635, 19.173], [9.68, 3.995, 21.514], [0.931, 5.41, 21.996], [0.884, 6.423, 18.191], [0.321, 4.524, 17.606], [2.681, 1.273, 21.714], [7.795, 6.176, 18.212], [4.43, 9.286, 23.481], [9.892, 9.062, 19.456], [7.927, 4.038, 23.469], [2.554, 9.873, 18.882], [5.854, 9.867, 17.104], [9.682, 2.744, 23.098], [2.68, 9.247, 21.526], [4.428, 4.041, 23.467], [0.932, 10.659, 22.01], [3.704, 9.46, 14.792], [9.454, 7.16, 18.859], [1.079, 9.852, 14.191], [10.21, 1.006, 13.513], [0.681, 1.689, 15.352], [7.933, 5.411, 21.999], [0.931, 6.845, 23.527], [7.988, 10.121, 19.699], [4.432, 1.602, 23.526], [6.178, 4.001, 21.512], [6.179, 9.248, 21.526], [1.37, 2.682, 19.441], [8.003, 5.009, 19.86], [0.932, 1.601, 23.528], [0.934, 4.039, 23.467], [6.086, 4.978, 18.21], [2.682, 7.992, 23.105], [4.458, 2.936, 19.068], [7.937, 6.845, 23.53], [9.681, 1.268, 21.718], [6.183, 1.273, 21.716], [0.934, 5.244, 19.9], [7.413, 1.874, 16.443], [0.128, 7.121, 16.422], [4.227, 5.426, 19.967], [9.683, 6.523, 21.712], [9.679, 9.244, 21.525], [4.431, 6.846, 23.525], [6.414, 3.452, 19.53], [7.93, 10.658, 22.012], [6.182, 2.749, 23.097], [3.478, 1.912, 14.744], [10.111, 3.528, 19.311], [6.294, 1.334, 18.659], [9.892, 2.189, 17.653], [2.682, 2.749, 23.095], [2.069, 7.136, 14.791], [2.68, 6.525, 21.711], [7.406, 6.54, 16.179], [0.814, 10.485, 19.826], [4.665, 6.556, 18.373], [7.932, 1.6, 23.531], [9.683, 7.991, 23.105], [0.932, 9.286, 23.481], [6.183, 7.994, 23.107], [6.469, 7.607, 18.776], [7.927, 9.285, 23.483], [9.233, 5.032, 14.688], [1.531, 9.651, 16.85], [0.282, 6.294, 14.382], [2.818, 4.009, 19.424], [5.278, 8.626, 15.68], [4.63, 6.899, 16.338], [4.046, 8.443, 18.681], [4.994, 1.866, 16.833], [6.866, 4.014, 15.0], [3.379, 5.208, 15.335], [2.339, 0.477, 15.489], [6.436, 2.869, 12.354], [2.78, 5.646, 17.868], [2.676, 8.346, 13.334], [9.427, 7.791, 14.381], [1.074, 1.797, 12.392], [4.623, 0.518, 12.222], [9.358, 9.783, 17.549], [4.215, 3.818, 16.504], [5.973, 1.62, 14.519], [4.608, 2.302, 13.018], [1.295, 8.195, 19.021], [8.276, 2.506, 19.535], [3.248, 0.752, 17.368], [8.458, 4.418, 16.988]]}, "run_times": ["melt and quench of 2 cells with the learned potential PET-MAD, 64 runs (168 atoms): 2,030 to 7,468 s each on 4 vCPUs (AMD EPYC, Intel Xeon).", "r²SCAN relaxation, 128 runs (168 atoms): 374 to 7,427 s each on 16 vCPUs (AMD EPYC, Intel Xeon).", "HSE06 single point, 3 runs (168 atoms): 549 to 1,929 s each on 16 vCPUs (AMD EPYC, Intel Xeon)."]}